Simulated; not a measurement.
{"formula": "BeZnSn2As4", "space_group": "I-42m", "property": "Mössbauer parameters", "of": {"nucleus": "119Sn"}, "method": {"name": "r²SCAN", "program": "dft", "known_error": "In our tests its isomer shifts missed 27 measured ones by 0.12 mm/s on average, and its splittings were typically a quarter off, and too large for tin(II)."}, "notes": ["The parameters are for atoms at rest. Velocities are for the γ ray of 23.87 keV. The splitting has the sign of eQVzz, for the excited level's tabulated quadrupole moment Q of −132 mb (Stone, IAEA, INDC(NDS)-0833, 2021).", "The isomer shift is against CaSnO₃ or SnO₂, from the density at the nucleus by a straight line that is fitted to the measured shifts of 27 sites. How well it ranks similar crystals hasn't been tested.", "Spin–orbit coupling is left out, which can move the gradients at and beside Sn. In our tests it moved some heavy elements' by next to nothing, and Bi's in Bi₂Se₃ by over half.", "The remaining notes are on the crystal's structure and ground state.", "With spin–orbit coupling a gap in r²SCAN is usually too narrow, so it needn't be nearer the real one than the gap without."], "caution": "The crystal's structure or ground state is in some doubt; see the notes after the results.", "values": {"sites": {"Sn": {"isomer_shift_mm_per_s": 1.8, "quadrupole_splitting_mm_per_s": 0.16, "Vzz_1e21_V_per_m2": -1.92, "asymmetry": 0, "Vzz_axis": "along c"}}}, "structure": {"cell": {"a": 5.781, "c": 11.359}, "sites": [["Be", "2a", 0, 0, 0], ["Zn", "2b", 0, 0, 0.5], ["Sn", "4d", 0, 0.5, 0.25], ["As", "8i", 0.2364, 0.2364, 0.1066]], "relaxed_in": "r²SCAN", "starting_structure": "a calculated one from the Alexandria database"}, "ground_state": {"method": "r²SCAN", "program": "dft", "energy_above_hull_meV_per_atom": 4, "magnetic_order": "none"}, "notes_on_the_results": {"notes": ["By Löwdin's projections, Sn's valence shell holds 1.31 s and 2.22 p electrons, of which the p orbital along the axis of Vzz holds 0.74 electrons, and the two across it 0.74 each on average. These counts move charge from anions to cations, so they compare only between sites with like neighbours, and to about 0.03 electron. In our tests an imbalance of under 0.2 electron followed the gradient poorly. In a few test crystals an s electron was worth about +3.6 mm/s of shift, and a p electron −0.4.", "The remaining notes are on the crystal's structure and ground state.", "In r²SCAN, a gap as narrow as this crystal's is often half the real one, or less."]}, "run_times": {"this_property": ["r²SCAN single point with electric field gradients (8 atoms, 200 k-points): 11 s on 4 vCPUs (AMD EPYC).", "r²SCAN single point (8 atoms, 200 k-points): 15 s on 4 vCPUs (AMD EPYC).", "Together these used 1.7 vCPU-minutes."]}}